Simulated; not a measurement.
{"formula": "ZnSb", "space_group": "Pbca", "property": "an insulator's quasiparticle gap, with spin–orbit coupling", "method": {"name": "G₀W₀ with spin–orbit coupling, starting from the crystal as relaxed in r²SCAN", "program": "dft", "run_in": "G₀W₀ with spin–orbit coupling", "as_run": ["G₀W₀ from r²SCAN, by the DFT code, on the structure that r²SCAN relaxed in the DFT code, with the screening's full dependence on frequency and without phonons. Each band edge is then moved as spin–orbit coupling moves it in r²SCAN."], "by_quantity": ["band gap, least direct gap: G₀W₀ from r²SCAN, plus r²SCAN's shift by spin–orbit coupling"], "in_general": "One step of many-body perturbation theory corrects the band edges, usually r²SCAN's. With elements beyond Ni, each then moves as spin–orbit coupling moves it in r²SCAN. Excitons and phonons are left out. On 23 heavy-atom crystals it missed measured gaps by 0.2 eV on average and 0.9 at worst, mostly too wide. Beyond those, CsF's was 0.8 too narrow. Copper's filled d levels make gaps about 1 eV too narrow, probably partly because our basis is incomplete. The DFT code calculates the quasiparticle levels, and r²SCAN's with and without the coupling. Our own scripts extrapolate the first in plane waves and k-points, interpolate them onto the crystal's denser bands, and add the coupling's effect.", "caveats": ["No parameter was fitted to measurement, but r²SCAN is G₀W₀'s usual start here because it came nearest to measured gaps in tests, which may have included this crystal."]}, "notes": ["G₀W₀ from r²SCAN, by the DFT code, on the structure that r²SCAN relaxed in the DFT code, with the screening's full dependence on frequency and without phonons. Each band edge is then moved as spin–orbit coupling moves it in r²SCAN."], "caution": "Some of these results are doubtful; see the notes after them.", "values": {"band_gap_by_G₀W₀_plus_r²SCAN's_shift_by_spin–orbit_coupling_in_eV": 0.55, "least_direct_gap_by_G₀W₀_plus_r²SCAN's_shift_by_spin–orbit_coupling_in_eV": 0.86, "excess_of_the_least_direct_gap_over_the_band_gap_by_G₀W₀_plus_r²SCAN's_shift_by_spin–orbit_coupling_in_eV": 0.31}, "structure": {"cell": {"a": 6.22, "b": 7.729, "c": 8.138}, "sites": [["Zn", "8c", 0.0366, 0.1041, 0.1269], ["Sb", "8c", 0.1416, 0.5832, 0.8914]], "relaxed_in": "r²SCAN", "starting_structure": "a measured one from the Crystallography Open Database"}, "notes_on_the_results": {"notes": ["Band gap in G₀W₀, with spin–orbit coupling: 0.55 eV, indirect, from a point near k = (0.43, 0, 0) to a point near k = (0.27, 0.24, 0.12). At their nearest, the two edges' k-points lie 0.27 Å⁻¹ apart. The least direct gap is 0.86 eV, at a point near k = (0.47, 0, 0). Here k is in the reciprocal axes of the conventional cell. Without the coupling the band gap is 0.57 eV. The steps and the error that follow are of that gap.", "In r²SCAN, G₀W₀'s two edge states lie 0.37 eV apart. With bare exact exchange in place of r²SCAN's exchange and correlation they would lie 4.2 eV apart, so screening takes back 3.6 eV. The quasiparticles' weights Z are 0.77 at the top and 0.78 at the bottom.", "Convergence: 32 k-points, with the screening and the empty bands cut off at 100 eV, give an unconverged 0.55 eV. Extrapolating the mesh, from 16 and 32 points, changes that by +0.02 eV. Extrapolating the basis, by runs with harder PAW files and cutoffs of up to 260 eV on a coarser mesh, and by a remainder that is fitted to higher cutoffs in small cells, changes it by 0.00 eV. An edge lies between the mesh's points, where the correction is interpolated. The numerical error is about ±0.07 eV, mostly from the basis."], "on_the_method": {"caveats": ["An edge lies between the mesh's points, where the correction is interpolated. The numerical error is about ±0.07 eV, mostly from the basis."], "uncertainty_of_the_calculation": {"band gap": "0.07 eV"}}}, "run_times": {"this_calculation": ["G₀W₀@r²SCAN quasiparticle energies with their ground state, 2 runs (16 atoms): 3.2 min (2 k-points, 2,047 bands, 165 eV screening cutoff) and 5.1 min (16 k-points, 996 bands, 100 eV screening cutoff) on 16 vCPUs (AMD EPYC).", "G₀W₀@r²SCAN quasiparticle energies with their ground state, 2 runs (16 atoms): 6.2 min (32 k-points, 996 bands, 100 eV screening cutoff) and 7.2 min (2 k-points, 3,889 bands, 260 eV screening cutoff) on 60 vCPUs (AMD EPYC).", "G₀W₀@r²SCAN quasiparticle energies with their ground state, 2 runs (16 atoms, 2 k-points): 67 s (996 bands, 100 eV screening cutoff) and 2.4 min (1,120 bands, 105 eV screening cutoff) on 4 vCPUs (AMD EPYC).", "r²SCAN single point with band energies, 2 runs (16 atoms, 72 k-points): 15 s (bands at 4 k-points) and 17 s (bands at 7 k-points) on 4 vCPUs (AMD EPYC).", "r²SCAN+SOC single point with band energies (16 atoms, 48 k-points, with a search for the band edges over many further k-points): 16 min on 16 vCPUs (AMD EPYC).", "Together these used 20 vCPU-hours."]}}